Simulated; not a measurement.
{"formula": "La2OSeF2", "space_group": "P6_3/m", "property": "orbital make-up of the electronic states", "method": {"name": "r²SCAN, with Löwdin's projections of the states", "program": "our DFT code", "known_error": "In our tests on 61 crystals, our DFT code and VASP agreed within 0.05 eV on a centre and 1 point on a share nine times in ten, but another choice of orbitals often changes a share by 10 to 60% of itself, and typically moves a centre by 0.1 eV, or by 0.3 for an early metal's d and 0.7 for a metal's p."}, "notes": ["Our DFT code projects the states on free atoms' orbitals, made orthogonal by Löwdin's method, and our own script averages over energy, so counts and shares are approximate.", "A shell's centre is the mean energy of the middle 80% of its filled states, over all its element's atoms, and its marks are the means around their 10% and 90% points. Its count includes its share of the bonds, so a formally empty shell has one too.", "What a shell has below the lowest energy that is counted, as in the 2s bands of N, O and F, is left out, so its count can be short.", "Energies are from the valence-band top, and states are counted down to −12 eV. A shell may have gaps between its marks, so its centre is a mean and needn't be a level. Weight in a distant band can pull a mark far out, and the centre too.", "The shares of the highest filled and the lowest empty state are means over any states that are degenerate with them. Those within 0.3 eV can differ, since a flatter band nearby can outweigh that state.", "The rest of the states lies in shells that aren't named, such as most elements' outer s, or in no orbital, as between the atoms. Most metals' empty p shells aren't projected on, so their neighbours' counts and shares take in part of that weight.", "The d shell of La is wide enough to take in part of the neighbours' states, so its weight in the filled states can be too high.", "The f shell of La is empty in the free atom, so its count is mixed in from other states, and its weight in the filled states depends much on the projection.", "r²SCAN puts the empty f levels of La too low, so their share of the lowest empty states can be too high.", "These states are calculated without spin–orbit coupling, which would split Se 4p.", "The remaining notes are on the crystal's structure and ground state.", "The gap in r²SCAN is typically 20 to 30% too narrow, by our tests."], "values": {"filled_shells": {"La 5d": {"electrons_per_atom": 1.2, "centre_eV": -3.29, "lower_mark_eV": -7.4, "upper_mark_eV": -0.7}, "La 4f": {"electrons_per_atom": 0.2, "centre_eV": -2.34, "lower_mark_eV": -5.4, "upper_mark_eV": -0.4}, "O 2p": {"electrons_per_atom": 4.7, "centre_eV": -2.48, "lower_mark_eV": -3.0, "upper_mark_eV": -1.2}, "Se 4p": {"electrons_per_atom": 4.7, "centre_eV": -0.9, "lower_mark_eV": -2.2, "upper_mark_eV": -0.3}, "F 2p": {"electrons_per_atom": 5.5, "centre_eV": -5.06, "lower_mark_eV": -6.0, "upper_mark_eV": -4.2}}, "shares_within_0.3_eV_of_the_valence_band_top_percent": {"Se 4p": 71, "O 2p": 14, "La 5d": 7, "La 4f": 4, "F 2p": 2, "the rest": 3}, "shares_within_0.3_eV_of_the_conduction_band_bottom_percent": {"La 5d": 56, "La 4f": 31, "O 2p": 2, "Se 4p": 1, "F 2p": 1, "the rest": 9}, "shares_of_the_highest_filled_state_percent": {"Se 4p": 76, "O 2p": 10, "La 5d": 6, "La 4f": 3, "F 2p": 1, "the rest": 2}, "shares_of_the_lowest_empty_state_percent": {"La 5d": 56, "La 4f": 29, "O 2p": 3, "F 2p": 1, "Se 4p": 1, "the rest": 11}}, "structure": {"cell": {"a": 14.088, "c": 3.992}, "sites": [["La", "6h", 0.0536, 0.2894, 0.25], ["La", "6h", 0.1195, 0.6035, 0.25], ["O", "6h", 0.4286, 0.0156, 0.25], ["Se", "6h", 0.4852, 0.282, 0.25], ["F", "6h", 0.068, 0.752, 0.25], ["F", "6h", 0.2114, 0.1098, 0.25]], "relaxed_in": "r²SCAN", "starting_structure": "a calculated one from the Open Quantum Materials Database"}, "ground_state": {"method": "r²SCAN", "program": "our DFT code", "energy_above_hull_meV_per_atom": 0, "magnetic_order": "none"}, "run_times": {"this_property": ["Our DFT code, r²SCAN single point with density of states (36 atoms, 63 k-points, 350-point k-mesh for the density of states): 66 s on 16 vCPUs (AMD EPYC)."]}}